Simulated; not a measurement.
{"formula": "Sr2RhIrGe2", "space_group": "Ibam", "property": "plasma frequency and Fermi velocity", "method": {"name": "r²SCAN+rVV10", "program": "The DFT code and BoltzTraP2 26.3.1", "known_error": "In our tests on 28 metals, its plasma frequencies missed the measured ones by 13% in the median and were mostly too high, most of all in the magnets Fe and FeSn, at 1.7 and 2.6 times the measured."}, "notes": ["BoltzTraP2 interpolated the bands from 941 irreducible k-points. The sums over the Fermi surface are at 300 K, without spin–orbit coupling. The plasma frequency is Drude's, unscreened. All electrons are taken to have one mean free path λ, which isn't calculated. Correlations that make electrons heavier are left out."], "values": {"plasma_frequency_eV": 3.2, "rms_fermi_velocity_1e5_m_per_s": 4.53, "resistivity_times_mean_free_path_1e-16_ohm_m2": 22.5, "lowest_plasma_frequency_eV": 2.8, "highest_plasma_frequency_eV": 3.82, "resistivity_times_mean_free_path_along_best_axis_1e-16_ohm_m2": 16.3, "resistivity_times_mean_free_path_along_worst_axis_1e-16_ohm_m2": 28.6}, "structure": {"cell": {"a": 5.876, "b": 16.982, "c": 5.874}, "sites": [["Sr", "8j", 0.2492, 0.1539, 0], ["Rh", "4a", 0, 0, 0.25], ["Ir", "4b", 0.5, 0, 0.25], ["Ge", "8j", 0.2494, 0.4218, 0]], "relaxed_in": "r²SCAN+rVV10", "starting_structure": "a calculated one from the Alexandria database"}, "ground_state": {"method": "r²SCAN+rVV10", "program": "dft", "energy_above_hull_meV_per_atom": 13, "magnetic_order": "none"}, "notes_on_the_results": {"notes": ["The plasma frequency is 3.82 eV along b, 2.87 along c and 2.80 along a, with a root mean square of 3.20. On their own k-mesh, these sums have 0.47 states per eV and atom at the Fermi level.", "The resistivity times λ is 16.3 × 10⁻¹⁶ Ω m² along b, 27.2 along c and 28.6 along a, with a harmonic mean of 22.5."]}, "run_times": {"this_property": ["r²SCAN+rVV10 single point with band energies, 7 runs (12 atoms, 147 k-points): from 13 s (bands at 50 k-points) to 61 s (bands at 941 k-points) on 16 vCPUs (AMD EPYC), summing to 4.0 min.", "BoltzTraP2, band interpolation and Boltzmann transport, 4 runs (12 atoms, 4 bands): from 3 s (143 irreducible k-points) to 6 s (941 irreducible k-points) on 4 vCPUs (AMD EPYC), summing to 18 s.", "Together these used 66 vCPU-minutes."]}}